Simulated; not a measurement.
{"material": "Zr₃Cu₄Si₂ on InP(001)", "family": "metallic compounds on III–V and II–VI semiconductors", "design": {"semiconductor": "InP", "face": "(001)", "contact": "Zr3Cu4Si2"}, "name": "Zr₃Cu₄Si₂ on InP(001)", "semiconductor": "InP", "semiconductor_face": "(001)", "contact": "Zr3Cu4Si2", "contact_structure": "relaxed from COD 1539121", "contact_space_group": "P-62m", "spin": "none, so any magnetic order is left out", "terminating_element": null, "segregated_element": null, "method": "Periodic cells of alternating semiconductor and contact, each with two interfaces and its own orientation of the contact, which takes the strain. The learned potential PET-MAD chose each cell's endings and arrangement. Our DFT code then relaxed all but the semiconductor's middle in r²SCAN (PAW, 480 eV). A barrier joins r²SCAN's Fermi level to the bulk's HSE06 band edges through the electrostatic potential in that middle, with spin–orbit coupling in the valence edge. It and the interface energy are means of the cell's two interfaces. The interface energy is against the bulk semiconductor and the strained contact, whose strain energy is the learned potential's, at the chemical potentials given, which are in the middle of any range that is left free, and against the pure element for any added atoms. That with no reservoir has each cell at the potentials that favour it least, of those that the two crystals allow. A relaxation has settled once its forces are under 0.12 eV/Å and the next step promises under 0.03 eV, or once they are under 0.35 eV/Å and two steps have gained under 0.03 eV.", "check_against_measurements": {"summary": "This method failed its comparison with measurements on such contacts. Against 47 published barriers of cleanly laid contacts on III–V crystals, nearly all pure metals and two on an antimony-covered face, it was 0.30 eV off (root mean square), and 0.19 eV too low on average. The difference between two contacts on one crystal was 0.22 eV off, which is worse than the 0.17 eV of predicting none, though the difference between two semiconductors under one metal did beat that. These compounds, the ordered alloys and interface energies are unchecked. So these values are this method's, and aren't known to be a real contact's.", "properties": {}}, "notes": ["with one cell, the barrier is that of the arrangement found, and another search could give a different one", "every interface is clean and at 0 K; the search lets the outer 3 to 4 Å of each crystal mix, which for a reactive metal can take up most or all of the contact, as that may be only 11 Å thick", "the search is short and can miss the lowest arrangement, and the barriers have no image lowering or band bending", "the k-mesh is shifted to leave out the zone's centre, so states at a band's very edge aren't sampled; a negative barrier means that the Fermi level lies in the band, and its size is rough", "VASP supplied the band edges' small steps from the k-mesh to the true extrema, and the spin–orbit shift"], "caution": "Some of these results are doubtful; see the notes after them.", "electron_barrier_eV": 0.4, "hole_barrier_eV": 0.94, "hse06_band_gap_eV": 1.34, "interface_energy_J_per_m2": 0.08, "interface_energy_with_no_reservoir_J_per_m2": 0.88, "values_are": "means over the cells", "cells_without_a_result": 0, "barrier_standard_error_eV": 0.14, "barrier_standard_error_is": "from the 0.14 eV by which such a contact's cells usually scatter", "chemical_potentials_against_the_elements_eV": {"In": -0.38, "P": -0.38, "Zr": -0.57, "Cu": -0.42, "Si": -0.85}, "cells": [{"contact_face": "(10-10)", "contact_strains_percent": [4.6, -1.1], "area_angstrom2": 104.6, "formula": "Cu33In48P55Si17Zr32", "electron_barrier_eV": 0.4, "hole_barrier_eV": 0.94, "interface_energy_J_per_m2": 0.08, "k_mesh": [4, 2, 1], "largest_force_eV_per_angstrom": 0.072, "relaxation_settled": true, "thickest_mixed_layer_angstrom": 0.6, "contact_atoms": 82, "contact_atoms_over_3.6_angstrom_from_the_semiconductors": 48, "structure_from_the_learned_potential": {"lattice_angstrom": [[8.349, 0.0, 0.0], [0.0, 12.523, 0.0], [-4.167, 3.038, 38.071]], "species": ["Cu", "Zr", "Zr", "Cu", "Cu", "Cu", "Zr", "Cu", "Cu", "Zr", "Cu", "Cu", "Cu", "Cu", "Cu", "Cu", "Si", "Si", "Si", "Si", "Zr", "Zr", "Zr", "Zr", "Zr", "Zr", "Zr", "Zr", "P", "P", "P", "P", "Si", "P", "P", "In", "In", "In", "In", "In", "In", "P", "P", "P", "P", "P", "P", "In", "In", "In", "In", "In", "In", "P", "P", "P", "P", "P", "P", "In", "In", "In", "In", "In", "In", "P", "P", "P", "P", "P", "P", "In", "In", "In", "In", "In", "In", "P", "P", "P", "P", "P", "P", "In", "In", "In", "In", "In", "In", "P", "P", "P", "P", "P", "P", "In", "In", "In", "In", "In", "In", "P", "P", "P", "P", "P", "P", "In", "In", "In", "In", "In", "In", "P", "P", "P", "P", "P", "P", "In", "In", "In", "In", "In", "In", "Cu", "P", "P", "P", "P", "P", "P", "P", "Zr", "Zr", "Zr", "Zr", "Zr", "Zr", "Zr", "Zr", "Si", "Si", "Si", "Si", "Cu", "Cu", "Cu", "Cu", "Cu", "Cu", "Cu", "Cu", "Cu", "Cu", "Cu", "Zr", "Zr", "Zr", "Zr", "Cu", "Cu", "Cu", "Cu", "Cu", "Si", "Si", "Si", "Si", "Zr", "Zr", "Zr", "Zr", "Zr", "Zr", "Zr", "Zr", "Si", "Si", "Si", "Si", "Cu", "Cu", "Cu", "Cu"], "cartesian_positions_angstrom": [[6.287, 7.534, -16.422], [4.111, 9.725, -16.399], [0.108, 9.733, -16.396], [0.033, 6.04, -16.358], [6.284, 1.32, -16.336], [4.201, 6.04, -16.35], [8.357, 3.392, -16.332], [2.112, 7.573, -16.363], [2.111, 1.307, -16.32], [4.21, 3.389, -16.324], [0.028, 12.394, -16.283], [4.199, 12.388, -16.278], [6.286, 11.511, -15.191], [2.119, 5.239, -15.147], [2.119, 11.49, -15.139], [6.294, 5.259, -15.136], [6.284, 9.186, -14.796], [2.109, 2.919, -14.563], [6.281, 2.927, -14.534], [2.11, 9.191, -14.524], [0.068, 7.389, -14.102], [4.158, 7.398, -14.113], [4.124, 1.065, -13.826], [0.076, 1.07, -13.819], [8.225, 10.477, -13.246], [0.041, 4.309, -13.218], [4.188, 4.344, -13.196], [4.329, 10.468, -13.189], [6.28, 12.255, -13.025], [2.088, 12.059, -12.92], [2.094, 6.033, -12.909], [6.307, 6.075, -12.895], [6.314, 8.506, -12.529], [4.183, 2.394, -11.575], [0.02, 2.398, -11.557], [2.694, 10.515, -10.488], [5.745, 10.415, -10.419], [2.711, 6.203, -10.293], [6.27, 2.099, -10.185], [5.574, 6.139, -10.213], [2.105, 2.135, -10.164], [2.074, 8.388, -9.061], [6.201, 8.319, -8.953], [2.14, 12.454, -8.886], [6.285, 12.427, -8.885], [2.086, 4.251, -8.754], [6.264, 4.19, -8.727], [4.206, 12.508, -7.372], [4.165, 4.176, -7.282], [4.117, 8.362, -7.42], [0.034, 12.455, -7.408], [0.006, 4.227, -7.305], [-0.009, 8.34, -7.513], [4.178, 2.059, -5.885], [4.167, 6.302, -5.89], [4.172, 10.422, -5.91], [0.006, 2.056, -5.929], [0.003, 6.329, -5.899], [0.004, 10.384, -5.934], [6.262, 10.436, -4.428], [6.262, 2.087, -4.428], [6.262, 6.262, -4.428], [2.087, 10.436, -4.428], [2.087, 2.087, -4.428], [2.087, 6.262, -4.428], [6.262, 0.0, -2.952], [6.262, 4.174, -2.952], [6.262, 8.349, -2.952], [2.087, 0.0, -2.952], [2.087, 4.174, -2.952], [2.087, 8.349, -2.952], [0.0, 8.349, -1.476], [0.0, 12.524, -1.476], [0.0, 4.174, -1.476], [4.174, 8.349, -1.476], [4.174, 12.524, -1.476], [4.174, 4.174, -1.476], [0.0, 10.436, 0.0], [0.0, 2.087, 0.0], [0.0, 6.262, 0.0], [4.174, 10.436, 0.0], [4.174, 2.087, 0.0], [4.174, 6.262, 0.0], [2.087, 6.262, 1.476], [2.087, 10.436, 1.476], [2.087, 2.087, 1.476], [6.262, 6.262, 1.476], [6.262, 10.436, 1.476], [6.262, 2.087, 1.476], [2.087, 8.349, 2.952], [2.087, 0.0, 2.952], [2.087, 4.174, 2.952], [6.262, 8.349, 2.952], [6.262, 0.0, 2.952], [6.262, 4.174, 2.952], [4.174, 4.174, 4.428], [4.174, 8.349, 4.428], [4.174, 12.524, 4.428], [0.0, 4.174, 4.428], [0.0, 8.349, 4.428], [0.0, 0.0, 4.428], [4.145, 6.276, 5.894], [4.156, 10.436, 5.917], [4.177, 2.07, 5.911], [0.03, 6.276, 5.894], [0.024, 10.436, 5.916], [-0.002, 2.071, 5.911], [6.262, 2.015, 7.397], [6.261, 6.261, 7.3], [6.265, 10.448, 7.361], [2.087, 2.055, 7.386], [2.087, 6.362, 7.426], [2.09, 10.435, 7.448], [6.244, 4.17, 8.746], [2.071, 4.196, 8.769], [6.27, 8.316, 8.812], [2.084, 0.021, 8.961], [6.259, 12.489, 8.96], [2.095, 8.379, 9.05], [8.316, 4.297, 10.271], [4.156, 4.297, 10.273], [4.159, 11.878, 10.369], [0.006, 11.878, 10.373], [4.305, 8.804, 10.445], [8.24, 8.797, 10.448], [6.284, 8.319, 12.339], [2.114, 2.485, 12.394], [6.287, 2.504, 12.438], [2.109, 8.71, 12.578], [6.289, 6.046, 12.881], [6.287, 11.998, 12.924], [2.116, 5.805, 12.952], [2.113, 12.138, 12.995], [4.126, 10.443, 13.087], [0.098, 10.442, 13.088], [8.334, 4.215, 13.194], [4.247, 4.215, 13.196], [4.243, 1.064, 13.731], [8.336, 1.065, 13.73], [0.141, 7.318, 13.867], [4.086, 7.32, 13.868], [6.291, 9.105, 14.529], [2.118, 2.865, 14.628], [6.292, 2.897, 14.666], [2.116, 9.171, 14.778], [6.295, 5.258, 15.089], [6.293, 11.405, 15.107], [2.12, 5.176, 15.147], [2.119, 11.458, 15.158], [4.213, 12.313, 16.203], [0.024, 12.314, 16.202], [0.026, 6.025, 16.275], [4.213, 6.024, 16.273], [6.291, 7.497, 16.33], [6.291, 1.22, 16.296], [2.116, 1.229, 16.31], [8.289, 9.622, 16.341], [4.294, 9.622, 16.341], [0.045, 3.352, 16.336], [4.19, 3.352, 16.337], [2.117, 7.466, 16.358], [6.294, 5.211, 17.631], [6.295, 11.47, 17.608], [2.119, 5.2, 17.651], [2.118, 11.486, 17.631], [6.293, 2.83, 18.109], [6.292, 9.089, 18.162], [2.118, 2.829, 18.128], [2.118, 9.105, 18.093], [4.201, 7.263, 18.589], [4.202, 0.993, 18.541], [0.037, 7.263, 18.59], [0.036, 0.992, 18.541], [4.215, 4.124, 19.474], [4.189, 10.401, 19.465], [0.023, 4.123, 19.474], [0.05, 10.398, 19.467], [6.293, 5.95, 19.93], [6.292, 12.211, 19.86], [2.117, 5.946, 19.924], [2.118, 12.241, 19.917], [6.298, 8.323, 20.41], [6.295, 2.084, 20.396], [2.122, 8.324, 20.376], [2.12, 2.087, 20.398]]}, "structure_relaxed_in_r2scan": {"lattice_angstrom": [[8.349, 0.0, 0.0], [0.0, 12.523, 0.0], [-4.169, 3.051, 38.113]], "species": ["Cu", "Zr", "Zr", "Cu", "Cu", "Cu", "Zr", "Cu", "Cu", "Zr", "Cu", "Cu", "Cu", "Cu", "Cu", "Cu", "Si", "Si", "Si", "Si", "Zr", "Zr", "Zr", "Zr", "Zr", "Zr", "Zr", "Zr", "P", "P", "P", "P", "Si", "P", "P", "In", "In", "In", "In", "In", "In", "P", "P", "P", "P", "P", "P", "In", "In", "In", "In", "In", "In", "P", "P", "P", "P", "P", "P", "In", "In", "In", "In", "In", "In", "P", "P", "P", "P", "P", "P", "In", "In", "In", "In", "In", "In", "P", "P", "P", "P", "P", "P", "In", "In", "In", "In", "In", "In", "P", "P", "P", "P", "P", "P", "In", "In", "In", "In", "In", "In", "P", "P", "P", "P", "P", "P", "In", "In", "In", "In", "In", "In", "P", "P", "P", "P", "P", "P", "In", "In", "In", "In", "In", "In", "Cu", "P", "P", "P", "P", "P", "P", "P", "Zr", "Zr", "Zr", "Zr", "Zr", "Zr", "Zr", "Zr", "Si", "Si", "Si", "Si", "Cu", "Cu", "Cu", "Cu", "Cu", "Cu", "Cu", "Cu", "Cu", "Cu", "Cu", "Zr", "Zr", "Zr", "Zr", "Cu", "Cu", "Cu", "Cu", "Cu", "Si", "Si", "Si", "Si", "Zr", "Zr", "Zr", "Zr", "Zr", "Zr", "Zr", "Zr", "Si", "Si", "Si", "Si", "Cu", "Cu", "Cu", "Cu"], "cartesian_positions_angstrom": [[6.282, 7.526, -16.447], [4.129, 9.75, -16.434], [0.075, 9.764, -16.432], [0.022, 6.002, -16.383], [6.274, 1.325, -16.303], [4.19, 6.015, -16.375], [8.356, 3.369, -16.316], [2.105, 7.568, -16.386], [2.112, 1.301, -16.298], [4.201, 3.38, -16.306], [0.024, 12.41, -16.218], [4.192, 12.395, -16.236], [6.276, 11.541, -15.167], [2.107, 5.231, -15.162], [2.124, 11.488, -15.118], [6.278, 5.289, -15.132], [6.282, 9.192, -14.834], [2.104, 2.921, -14.523], [6.275, 2.966, -14.498], [2.104, 9.194, -14.557], [0.068, 7.386, -14.181], [4.151, 7.395, -14.168], [4.144, 1.066, -13.831], [0.054, 1.088, -13.804], [8.242, 10.479, -13.253], [0.03, 4.363, -13.174], [4.181, 4.396, -13.131], [4.337, 10.454, -13.202], [6.286, 12.249, -12.977], [2.076, 12.08, -12.895], [2.079, 6.053, -12.904], [6.308, 6.13, -12.864], [6.33, 8.524, -12.576], [4.194, 2.382, -11.58], [0.015, 2.42, -11.549], [2.685, 10.541, -10.505], [5.753, 10.378, -10.449], [2.71, 6.197, -10.31], [6.269, 2.083, -10.169], [5.57, 6.113, -10.204], [2.113, 2.147, -10.158], [2.087, 8.395, -9.078], [6.214, 8.297, -8.952], [2.136, 12.471, -8.879], [6.284, 12.403, -8.898], [2.085, 4.256, -8.747], [6.266, 4.17, -8.716], [4.21, 12.511, -7.379], [4.164, 4.172, -7.284], [4.128, 8.361, -7.434], [0.027, 12.451, -7.41], [0.01, 4.22, -7.298], [0.006, 8.339, -7.519], [4.177, 2.057, -5.88], [4.166, 6.302, -5.89], [4.172, 10.421, -5.91], [0.004, 2.05, -5.927], [0.004, 6.329, -5.9], [0.004, 10.38, -5.932], [6.262, 10.436, -4.428], [6.262, 2.087, -4.428], [6.262, 6.262, -4.428], [2.087, 10.436, -4.428], [2.087, 2.087, -4.428], [2.087, 6.262, -4.428], [6.262, 0.0, -2.952], [6.262, 4.174, -2.952], [6.262, 8.349, -2.952], [2.087, 0.0, -2.952], [2.087, 4.174, -2.952], [2.087, 8.349, -2.952], [0.0, 8.349, -1.476], [0.0, 12.524, -1.476], [0.0, 4.174, -1.476], [4.174, 8.349, -1.476], [4.174, 12.524, -1.476], [4.174, 4.174, -1.476], [0.0, 10.436, 0.0], [0.0, 2.087, 0.0], [0.0, 6.262, 0.0], [4.174, 10.436, 0.0], [4.174, 2.087, 0.0], [4.174, 6.262, 0.0], [2.087, 6.262, 1.476], [2.087, 10.436, 1.476], [2.087, 2.087, 1.476], [6.262, 6.262, 1.476], [6.262, 10.436, 1.476], [6.262, 2.087, 1.476], [2.087, 8.349, 2.952], [2.087, 0.0, 2.952], [2.087, 4.174, 2.952], [6.262, 8.349, 2.952], [6.262, 0.0, 2.952], [6.262, 4.174, 2.952], [4.174, 4.174, 4.428], [4.174, 8.349, 4.428], [4.174, 12.524, 4.428], [0.0, 4.174, 4.428], [0.0, 8.349, 4.428], [0.0, 0.0, 4.428], [4.14, 6.273, 5.897], [4.144, 10.438, 5.913], [4.177, 2.074, 5.908], [0.038, 6.273, 5.897], [0.033, 10.438, 5.913], [-0.0, 2.074, 5.908], [6.263, 2.054, 7.387], [6.263, 6.269, 7.293], [6.263, 10.461, 7.332], [2.089, 2.063, 7.382], [2.09, 6.344, 7.444], [2.089, 10.396, 7.464], [6.26, 4.191, 8.77], [2.086, 4.18, 8.806], [6.271, 8.346, 8.762], [2.086, 0.009, 8.944], [6.26, 12.506, 8.926], [2.096, 8.353, 9.087], [8.332, 4.278, 10.302], [4.186, 4.274, 10.303], [4.174, 11.812, 10.306], [-0.004, 11.815, 10.309], [4.357, 8.693, 10.493], [8.19, 8.695, 10.489], [6.28, 8.308, 12.359], [2.111, 2.138, 12.489], [6.284, 2.568, 12.492], [2.107, 8.871, 12.506], [6.284, 6.071, 12.913], [6.283, 12.0, 12.893], [2.109, 5.692, 12.869], [2.11, 12.366, 12.97], [4.145, 10.501, 13.097], [0.071, 10.5, 13.097], [8.263, 4.252, 13.222], [4.303, 4.25, 13.223], [4.433, 1.094, 13.869], [8.135, 1.095, 13.865], [0.242, 7.37, 13.773], [3.974, 7.369, 13.771], [6.283, 9.081, 14.522], [2.111, 2.844, 14.674], [6.285, 2.963, 14.739], [2.109, 9.25, 14.734], [6.285, 5.297, 15.122], [6.284, 11.407, 15.1], [2.111, 5.197, 15.11], [2.11, 11.557, 15.096], [4.208, 12.269, 16.217], [0.013, 12.27, 16.215], [0.029, 6.096, 16.208], [4.192, 6.098, 16.208], [6.286, 7.507, 16.343], [6.284, 1.24, 16.319], [2.111, 1.229, 16.372], [8.289, 9.596, 16.343], [4.28, 9.595, 16.343], [0.058, 3.432, 16.387], [4.165, 3.432, 16.388], [2.111, 7.51, 16.313], [6.286, 5.214, 17.677], [6.287, 11.447, 17.633], [2.113, 5.209, 17.667], [2.112, 11.463, 17.637], [6.285, 2.828, 18.135], [6.285, 9.067, 18.17], [2.111, 2.827, 18.174], [2.111, 9.084, 18.108], [4.196, 7.22, 18.603], [4.192, 0.96, 18.516], [0.027, 7.221, 18.601], [0.03, 0.958, 18.514], [4.202, 4.073, 19.549], [4.193, 10.377, 19.491], [0.02, 4.075, 19.544], [0.031, 10.375, 19.49], [6.288, 5.93, 19.978], [6.285, 12.213, 19.879], [2.11, 5.934, 19.966], [2.109, 12.22, 19.919], [6.288, 8.304, 20.422], [6.284, 2.072, 20.416], [2.11, 8.308, 20.397], [2.11, 2.068, 20.43]]}}], "notes_on_the_results": {"notes": ["in cell 1 the two interfaces together are rich in the semiconductor's anions, as the search could choose among a face's endings and add atoms; a real contact with fewer to draw on could have another barrier", "the search could add or remove atoms at the chemical potentials given, as if from a reservoir, and the interface energy includes what that gained; had the two crystals been their only source, with pure elements left over, the same cells would give 0.88 J/m², or less if those elements reacted in turn"]}, "run_times": ["structure search with the learned potential PET-MAD, 2 runs (129 to 185 atoms): 929 to 961 s each on 16 vCPUs (AMD EPYC).", "r²SCAN relaxation in our DFT code (185 atoms): 407 s on 16 vCPUs (AMD EPYC).", "r²SCAN single point in our DFT code (185 atoms): 488 s on 60 vCPUs (Intel Xeon)."]}